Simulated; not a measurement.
{"formula": "HfTe2", "space_group": "P-3m1", "property": "relaxed structure and ground state", "method": {"name": "OFR2", "program": "VASP 6.6.1", "in_general": "The crystal is relaxed with density functional theory in VASP, a plane-wave PAW code, using OFR2, a meta-GGA functional that takes the density's Laplacian in place of the orbitals' kinetic energy, with spin. DFT starts from a learned potential's guess (PET-MAD or PET-OMat) where that lies near the starting structure, and from the starting structure too where the guess goes far. A few collinear magnetic orders are tried wherever a moment survives, and the relaxation keeps the starting symmetry unless such an order lowers it. All this is at 0 K, for perfectly ordered crystals, without zero-point energy, spin–orbit coupling, a Hubbard U or long-range dispersion forces. VASP gives the energies, forces and stresses, and our own optimiser moves the atoms and the cell, with the stress corrected for the finite cutoff. In our tests 14 of 17 magnets with up to four atoms gave a result, for 4 to 38 core-hours each, and most larger ones hadn't after three hours on 16 CPUs. Its stress missed its energy's slope by enough to move the volumes of elemental H, Mn and Fe by 4 to 5%, and its forces on Zr were noisy by up to 0.08 eV/Å. Two elements that it doesn't take here converged in it to energies that seem too low by over 0.1 eV per atom, and a compound could do the same.", "caveats": ["In our tests this functional took one or more elements, which it isn't run on, to energies that seem too low by over 0.1 eV per atom. A compound could do the same."]}, "structure": {"cell": {"a": 3.947, "c": 6.769}, "sites": [["Hf", "1a", 0, 0, 0], ["Te", "2d", "1/3", "2/3", 0.2579]], "relaxed_in": "OFR2", "starting_structure": "a calculated one from the Materials Project", "before_relaxation": {"space_group": "P-3m1", "cell": {"a": 3.992, "c": 7.032}, "sites": [["Hf", "1a", 0, 0, 0], ["Te", "2d", "1/3", "2/3", 0.2473]]}}, "values": {"volume_Å3_per_atom": 30.44, "density_g_per_cm3": 7.89, "formation_energy_eV_per_atom": -0.904, "band_gap_eV": 0.0, "magnetic_order": "none"}, "notes_on_the_results": {"notes": ["Relaxed HfTe₂: space group P-3m1, 3 atoms in the primitive cell, 30.44 Å³ per atom, 7.89 g/cm³", "Neighbours: Hf has 6 Te at 2.87 Å [HfTe₆ octahedron, angles 87 to 93°]. Te has 3 Hf at 2.87 Å. The shortest Hf–Hf distance is 3.95 Å.", "The strongest bonds, judged by their lengths, form layers, and the shortest contact between those is Te–Te at 3.99 Å.", "Formation energy: −0.904 eV per atom, from hcp Hf (space group P6_3/mmc) and trigonal Te (space group P3_121).", "Magnetism: no moments. No lower state came from starting with parallel spins.", "Band gap (OFR2): none, as the valence and conduction bands overlap, by at least 0.37 eV. The density of states at the Fermi level, averaged over about 0.1 eV, is 0.19 per eV per atom."]}, "run_times": {"this_calculation": ["VASP, OFR2 single point, 3 runs (3 atoms, light settings): from 34 s (320 k-points) to 74 s (75 k-points, spin-polarised) on 4 vCPUs, summing to 2.8 min.", "The learned potential PET-OMat, finite-difference Hessian to precondition DFT's relaxation, 2 runs (3 atoms): 12 s each on 4 vCPUs (AMD EPYC).", "VASP, OFR2 relaxation (3 atoms, 243 k-points, 6 steps): 9.6 min on 4 vCPUs (AMD EPYC).", "VASP, OFR2 relaxation (3 atoms, 1,536 k-points, 4 steps): 3.6 min on 16 vCPUs (Intel Xeon).", "VASP, OFR2 single point with band energies (3 atoms, 576 k-points, bands at 668 k-points): 2.1 min on 16 vCPUs (AMD EPYC).", "Together these used 2.4 vCPU-hours."]}}